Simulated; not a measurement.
{"formula": "Gd2O3", "space_group": "R-3c", "property": "dielectric response", "method": {"name": "r²SCAN finite displacements for the vibrations and the Born charges, by forces and Berry phases, and HSE06 perturbation theory for the electronic permittivity, at 0 K, in its magnetic order", "program": "dft", "known_error": "In our tests of this method on magnetic insulators in which HSE06 gave a value, most of them with a U, the electronic permittivity was typically 5% from the measured one (12 crystals, whose mean errors reached 10%), and the static one typically 7% (15, many measured at room temperature, whose mean errors reached 21%)."}, "notes": ["Perturbation theory here doesn't take r²SCAN with spin, so the electronic permittivity is HSE06's, on the same structure.", "The indices and the reflectance, at normal incidence, hold well below the gap and above the vibrations, and the polarisability is by Clausius and Mossotti's relation. A single permittivity is a mean over directions, and the single index and the reflectance follow from the mean electronic permittivity. The principal indices are listed lowest first, and the birefringence is their spread.", "Tensors have x along a and y in the plane of a and b, and a Born tensor is that of the atom at its site's listed position, with a row for each direction of the field.", "The listed frequencies are harmonic, at Γ and transverse, with each degenerate set given once. Stability away from Γ wasn't calculated.", "The remaining notes are on the crystal's structure and ground state.", "The gap in r²SCAN is typically 20 to 30% too narrow, by our tests.", "r²SCAN can choose the wrong magnetic order, or give one to a crystal that really has none."], "caution": "The crystal's structure or ground state is in some doubt; see the notes after the results.", "structure": {"cell": {"a": 5.899, "c": 15.235}, "sites": [["Gd", "12c", 0, 0, 0.1406], ["O", "18e", 0.2907, 0, 0.25]], "relaxed_in": "r²SCAN", "starting_structure": "a calculated one from the Alexandria database"}, "values": {"static_permittivity": 16.8, "electronic_permittivity": 3.88, "ionic_permittivity": 12.9, "refractive_index": 1.97, "principal_refractive_indices": [1.934, 1.986, 1.986], "birefringence": 0.053, "reflectance_below_the_gap": 0.107, "electronic_polarisability_Å3_per_formula_unit": 8.94, "static_permittivity_tensor": [[17.1, 0, 0], [0, 17.1, 0], [0, 0, 16.2]], "electronic_permittivity_tensor": [[3.95, 0, 0], [0, 3.95, 0], [0, 0, 3.74]], "born_charges_e": [{"site": "Gd", "mean": 3.92, "tensor": [[4.06, 0.05, 0], [-0.05, 4.06, 0], [0, 0, 3.64]]}, {"site": "O", "mean": -2.62, "tensor": [[-2.89, 0, 0], [0, -2.53, 0.62], [0, 0.7, -2.43]]}], "infrared_active_frequencies_cm-1": [137, 246, 262, 343, 391, 416], "permittivity_that_each_adds": [0.02, 3.73, 6.9, 1.72, 0.44, 0.12], "other_optical_frequencies_cm-1": [113, 148, 151, 181, 191, 257, 300, 366, 395, 434, 536, 568], "highest_polar_longitudinal_frequency_cm-1": 595}, "measured": ["Measured on Gd2O3 (Ia-3): electronic permittivity 4.41 (square of refractive index).", "Measured on Gd2O3 (Ia-3): electronic permittivity 4.4 (square of refractive index).", "Measured on Gd2O3 (Ia-3): highest zone-centre phonon 569 cm⁻¹ (powder, Raman).", "Measured on Gd2O3 (C, Ia-3): refractive index 1.977 (at 589 nm).", "Measured on Gd2O3 (cubic, Ia-3): refractive index 1.96 (single crystal, at 589 nm, 298 K).", "Measured on Gd2O3 (cubic anti-bixbyite, Ia-3): static permittivity 14.", "Measured on Gd2O3 (Ia-3): static permittivity 12 (approximate).", "Measured on Gd2O3 (Ia-3): static permittivity 17."], "ground_state": {"method": "r²SCAN", "program": "dft", "energy_above_hull_meV_per_atom": 49, "magnetic_order": "antiferromagnetic"}, "notes_on_the_results": {"notes": ["Of the 12.9 that the ions add to the mean permittivity, 6.90 comes from the vibration at 262 cm⁻¹ (kinetic energy 89% O and 11% Gd), 3.73 from that at 246 cm⁻¹ (87% O and 13% Gd) and 1.72 from that at 343 cm⁻¹ (98% O). The polar vibrations' mean frequency, weighted by what each adds and taken over inverse squares, is 268 cm⁻¹.", "The lowest optical vibration's kinetic energy is 100% Gd, and the highest one's 100% O.", "The structure's symmetry forbids piezoelectricity.", "For comparison, the crystal was relaxed again and calculated wholly in PBEsol. Its volume there is 2.4% smaller. Its gap on the k-mesh is then 3.55 eV. That gives a mean electronic permittivity of 4.72 and a static one of 18.2, with the lowest vibration at 112 cm⁻¹. That relaxation, and any run in PBEsol with phonons or Berry phases, count in this record's times, but not in its values.", "The remaining notes are on the crystal's structure and ground state.", "The crystal lies 49 meV per atom above another structure of this formula, a measured one (COD 4004084) in space group Ia-3."]}, "run_times": {"this_property": ["r²SCAN finite-difference Γ-point phonons with their ground state (10 atoms, 4×4×4 k-mesh, spin-polarised): 2.4 min on 16 vCPUs (Intel Xeon).", "r²SCAN single point with Berry-phase polarisation, 6 runs (10 atoms, 4×4×4 k-mesh, spin-polarised): 23 to 45 s each on 4 vCPUs (Intel Xeon), summing to 3.6 min.", "HSE06 single point (10 atoms, 16 k-points, spin-polarised): 15 s on 16 vCPUs (Intel Xeon).", "HSE06 DFPT permittivity and Born charges with their ground state (10 atoms, 16 k-points, further k-points of its own for the field's response, spin-polarised): 4.7 min on 16 vCPUs (Intel Xeon).", "PBEsol single point, 2 runs (10 atoms, spin-polarised): 11 s (4×4×4 k-mesh) and 33 s (320 k-points) on 4 vCPUs (AMD EPYC).", "PBEsol relaxation (10 atoms, 4×4×4 k-mesh, spin-polarised, 6 steps): 23 s on 4 vCPUs (AMD EPYC).", "PBEsol single point with band energies, 2 runs (10 atoms, 320 k-points, spin-polarised): 39 s (bands at 44 k-points) and 48 s (bands at 62 k-points) on 4 vCPUs (AMD EPYC).", "PBEsol DFPT Γ-point phonons, permittivity and Born charges with their ground state (10 atoms, 4×4×4 k-mesh, further k-points of its own for the field's response, spin-polarised): 66 s on 16 vCPUs (Intel Xeon).", "Together these used 2.6 vCPU-hours."]}}